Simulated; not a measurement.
{"formula": "Mn2Ni3Rh3", "space_group": "Pmmm", "property": "plasma frequency and Fermi velocity", "method": {"name": "r²SCAN", "program": "The DFT code and BoltzTraP2 26.3.1", "known_error": "In our tests on 28 metals, its plasma frequencies missed the measured ones by 13% in the median and were mostly too high, most of all in the magnets Fe and FeSn, at 1.7 and 2.6 times the measured."}, "notes": ["BoltzTraP2 interpolated the bands from 3240 irreducible k-points. The sums over the Fermi surface are at 300 K, without spin–orbit coupling. The plasma frequency is Drude's, unscreened. All electrons are taken to have one mean free path λ, which isn't calculated. Correlations that make electrons heavier are left out.", "These are the figures of the magnetic order that is given, and can change much with that order.", "The remaining notes are on the crystal's structure and ground state.", "r²SCAN can give a metal moments that are too large, or that the real one lacks, and can choose the wrong order."], "values": {"plasma_frequency_eV": 3.66, "rms_fermi_velocity_1e5_m_per_s": 2.72, "resistivity_times_mean_free_path_1e-16_ohm_m2": 11.4, "lowest_plasma_frequency_eV": 1.79, "highest_plasma_frequency_eV": 4.4, "resistivity_times_mean_free_path_along_best_axis_1e-16_ohm_m2": 7.98, "resistivity_times_mean_free_path_along_worst_axis_1e-16_ohm_m2": 36.8}, "structure": {"cell": {"a": 3.723, "b": 3.729, "c": 7.242}, "sites": [["Mn", "2q", 0, 0, 0.2432], ["Ni", "1e", 0, 0.5, 0], ["Ni", "2t", 0.5, 0.5, 0.2466], ["Rh", "1b", 0.5, 0, 0], ["Rh", "1d", 0.5, 0, 0.5], ["Rh", "1g", 0, 0.5, 0.5]], "relaxed_in": "r²SCAN", "starting_structure": "a calculated one from the Alexandria database"}, "ground_state": {"method": "r²SCAN", "program": "dft", "energy_above_hull_meV_per_atom": 37, "magnetic_order": "antiferromagnetic"}, "notes_on_the_results": {"notes": ["The plasma frequency is 4.40 eV along b, 4.20 along a and 1.79 along c, with a root mean square of 3.66. On their own k-mesh, these sums have 0.87 states per eV and atom at the Fermi level.", "The resistivity times λ is 7.98 × 10⁻¹⁶ Ω m² along b, 8.96 along a and 36.8 along c, with a harmonic mean of 11.4."]}, "run_times": {"this_property": ["r²SCAN single point with band energies, 28 runs (16 atoms, 462 k-points, spin-polarised): from 55 s (bands at 88 k-points) to 2.0 min (bands at 160 k-points) on 16 vCPUs (Intel Xeon), summing to 40 min.", "BoltzTraP2, band interpolation and Boltzmann transport, 4 runs (16 atoms, 34 bands): from 6 s (88 irreducible k-points) to 17 s (1,264 irreducible k-points) on 4 vCPUs (AMD EPYC), summing to 43 s.", "BoltzTraP2, band interpolation and Boltzmann transport (16 atoms, 34 bands, 3,240 irreducible k-points): 53 s on 32 vCPUs (Intel Xeon).", "Together these used 11 vCPU-hours."]}}